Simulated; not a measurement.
{"formula": "NbMoS3", "space_group": "P2_1/m", "property": "electric field gradients and quadrupole couplings", "method": {"name": "r²SCAN", "program": "dft", "known_error": "In our tests on 74 crystals, 83 quadrupole couplings of various elements lay typically 10% from the measured ones, and within 25% four times in five, though small ones can be far off."}, "notes": ["The gradients are for atoms at rest. Vzz is the tensor's principal value of largest size. A coupling is the size of eQVzz/h, for the isotope's tabulated quadrupole moment Q (Stone, IAEA, INDC(NDS)-0833, 2021). A site's number counts its element's sites in the structure's order."], "caution": "Some of these results are doubtful; see the notes after them.", "structure": {"cell": {"a": 6.233, "b": 3.276, "c": 8.759, "beta": 103.82}, "sites": [["Nb", "2e", 0.1894, 0.25, 0.4923], ["Mo", "2e", 0.3875, 0.25, 0.879], ["S", "2e", 0.5315, 0.25, 0.3362], ["S", "2e", 0.7681, 0.25, 0.9843], ["S", "2e", 0.9954, 0.25, 0.7017]], "relaxed_in": "r²SCAN", "starting_structure": "a calculated one from the Alexandria database"}, "values": {"sites": {"Nb": {"Vzz_1e21_V_per_m2": -3.14, "asymmetry": 0.27, "Vzz_axis": "at 53° to its shortest bond (to S)", "isotope": "93Nb", "quadrupole_coupling_size_MHz": 24.3, "highest_NQR_line_MHz": 4.02}, "Mo": {"Vzz_1e21_V_per_m2": -9.43, "asymmetry": 0.14, "isotope": "95Mo", "quadrupole_coupling_size_MHz": 5.02, "highest_NQR_line_MHz": 1.5}, "S1": {"Vzz_1e21_V_per_m2": 2.69, "asymmetry": 0.89, "isotope": "33S", "quadrupole_coupling_size_MHz": 4.51, "highest_NQR_line_MHz": 2.53}, "S2": {"Vzz_1e21_V_per_m2": -5.11, "asymmetry": 0.09, "isotope": "33S", "quadrupole_coupling_size_MHz": 8.57, "highest_NQR_line_MHz": 4.29}, "S3": {"Vzz_1e21_V_per_m2": 3.4, "asymmetry": 0.02, "isotope": "33S", "quadrupole_coupling_size_MHz": 5.71, "highest_NQR_line_MHz": 2.86}}}, "ground_state": {"method": "r²SCAN", "program": "dft", "energy_above_hull_meV_per_atom": 58, "magnetic_order": "none"}, "notes_on_the_results": {"notes": ["By Löwdin's projections, Nb's d orbitals hold 4.17 electrons, and dxy + dx²−y² − (dxz + dyz)/2 − dz² is −0.04, with z along the axis of Vzz. These counts move charge from anions to cations, so they compare only between sites with like neighbours, and to about 0.03 electron. A positive imbalance makes Vzz more positive, but uneven p orbitals, which aren't counted, often outweigh it.", "At Mo, S1, S2 and S3, a coarser mesh of k-points may change the gradient by up to a quarter, or by 0.04 × 10²¹ V/m² where it is small.", "Where the asymmetry is near 1, Vzz's sign and axis say little."]}, "run_times": {"this_property": ["r²SCAN single point with electric field gradients, 2 runs (10 atoms): 10 s (1,144 k-points) and 31 s (2,210 k-points) on 16 vCPUs.", "r²SCAN single point (10 atoms, 480 k-points): 7 s on 16 vCPUs (AMD EPYC).", "Together these used 13 vCPU-minutes."]}}